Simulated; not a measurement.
{"formula": "TaNb14Zn", "space_group": "P4/mmm", "property": "plasma frequency and Fermi velocity", "method": {"name": "r²SCAN", "program": "The DFT code and BoltzTraP2 26.3.1", "known_error": "In our tests on 28 metals, its plasma frequencies missed the measured ones by 13% in the median and were mostly too high, most of all in the magnets Fe and FeSn, at 1.7 and 2.6 times the measured."}, "notes": ["BoltzTraP2 interpolated the bands from 1200 irreducible k-points. The sums over the Fermi surface are at 300 K, without spin–orbit coupling. The plasma frequency is Drude's, unscreened. All electrons are taken to have one mean free path λ, which isn't calculated. Correlations that make electrons heavier are left out."], "structure": {"cell": {"a": 6.585, "c": 6.583}, "sites": [["Ta", "1a", 0, 0, 0], ["Nb", "1b", 0, 0, 0.5], ["Nb", "1d", 0.5, 0.5, 0.5], ["Nb", "2e", 0, 0.5, 0.5], ["Nb", "2f", 0, 0.5, 0], ["Nb", "8r", 0.2475, 0.2475, 0.2533], ["Zn", "1c", 0.5, 0.5, 0]], "relaxed_in": "r²SCAN", "starting_structure": "a calculated one from the Alexandria database"}, "values": {"plasma_frequency_eV": 5.63, "rms_fermi_velocity_1e5_m_per_s": 4.56, "resistivity_times_mean_free_path_1e-16_ohm_m2": 7.67, "lowest_plasma_frequency_eV": 5.62, "highest_plasma_frequency_eV": 5.67, "resistivity_times_mean_free_path_along_best_axis_1e-16_ohm_m2": 7.57, "resistivity_times_mean_free_path_along_worst_axis_1e-16_ohm_m2": 7.73}, "ground_state": {"method": "r²SCAN", "program": "dft", "energy_above_hull_meV_per_atom": 26, "magnetic_order": "none"}, "notes_on_the_results": {"notes": ["The plasma frequency is 5.62 eV in the ab plane and 5.67 along c, with a root mean square of 5.63. On their own k-mesh, these sums have 1.04 states per eV and atom at the Fermi level.", "The resistivity times λ is 7.73 × 10⁻¹⁶ Ω m² in the ab plane and 7.57 along c, with a harmonic mean of 7.67."]}, "run_times": {"this_property": ["r²SCAN single point with band energies, 10 runs (16 atoms, 150 k-points): from 13 s (bands at 36 k-points) to 58 s (bands at 320 k-points) on 16 vCPUs (Intel Xeon), summing to 6.5 min.", "BoltzTraP2, band interpolation and Boltzmann transport, 5 runs (16 atoms): from 4 s (14 bands, 36 irreducible k-points) to 13 s (15 bands, 1,200 irreducible k-points) on 4 vCPUs, summing to 32 s.", "Together these used 1.8 vCPU-hours."]}}